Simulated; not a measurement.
{"formula": "Sc8CP3Te4", "space_group": "R-3m", "property": "orbital make-up of the electronic states", "method": {"name": "r²SCAN, with Löwdin's projections of the states", "program": "our DFT code", "known_error": "In our tests on 61 crystals, our DFT code and VASP agreed within 0.05 eV on a centre and 1 point on a share nine times in ten, but another choice of orbitals often changes a share by 10 to 60% of itself, and typically moves a centre by 0.1 eV, or by 0.3 for an early metal's d and 0.7 for a metal's p."}, "notes": ["Our DFT code projects the states on free atoms' orbitals, made orthogonal by Löwdin's method, and our own script averages over energy, so counts and shares are approximate.", "A shell's centre is the mean energy of the middle 80% of its filled states, over all its element's atoms, and its marks are the means around their 10% and 90% points. Its count includes its share of the bonds, so a formally empty shell has one too.", "Energies are from the Fermi level, and states are counted down to −17 eV. A shell may have gaps between its marks, so its centre is a mean and needn't be a level. Weight in a distant band can pull a mark far out, and the centre too.", "Densities of states are of both spins, and are converged to about 5%, except beside narrow peaks and in dips. Those at the Fermi level are averaged over about 0.1 eV, so beside a steep edge they take in its tail.", "The rest of the states lies in shells that aren't named, such as most elements' outer s, or in no orbital, as between the atoms. Most metals' empty p shells aren't projected on, so their neighbours' counts and shares take in part of that weight.", "The d shell of Sc is wide enough to take in part of the neighbours' states, so its weight in the filled states and at the Fermi level can be too high.", "These states are calculated without spin–orbit coupling, which would split Te 5p."], "values": {"filled_shells": {"Sc 3d": {"electrons_per_atom": 1.8, "centre_eV": null, "lower_mark_eV": null, "upper_mark_eV": -0.4}, "C 2p": {"electrons_per_atom": 3.6, "centre_eV": -2.5, "lower_mark_eV": -3.8, "upper_mark_eV": -2.1}, "P 3p": {"electrons_per_atom": 4.1, "centre_eV": -3.42, "lower_mark_eV": -5.0, "upper_mark_eV": -2.3}, "Te 5s": {"electrons_per_atom": 1.7, "centre_eV": -12.07, "lower_mark_eV": -12.9, "upper_mark_eV": -10.5}, "Te 5p": {"electrons_per_atom": 4.7, "centre_eV": -3.67, "lower_mark_eV": null, "upper_mark_eV": -1.8}}, "states_at_the_fermi_level_per_eV_per_atom": 0.41, "mean_states_per_eV_per_atom_in_ranges_from_the_fermi_level": {"−1.5 to 0 eV": 0.19, "−0.3 to 0 eV": 0.33, "0 to 0.3 eV": 0.43, "0 to 1.5 eV": 0.63}, "shares_at_the_fermi_level_percent": {"Sc 3d": 85, "Te 5p": 5, "P 3p": 3, "C 2p": 1, "the rest": 6}, "states_at_the_fermi_level_per_eV_per_atom_of_its_element": {"Sc 3d": 0.69, "C 2p": 0.053, "P 3p": 0.057, "Te 5s": 0.005, "Te 5p": 0.084}}, "structure": {"cell": {"a": 7.673, "c": 19.818}, "sites": [["Sc", "6c", 0, 0, 0.2648], ["Sc", "18h", 0.154, 0.846, 0.0653], ["C", "3a", 0, 0, 0], ["P", "9e", 0.5, 0, 0], ["Te", "3b", 0, 0, 0.5], ["Te", "9d", 0.5, 0, 0.5]], "relaxed_in": "r²SCAN", "starting_structure": "a calculated one from the Alexandria database"}, "ground_state": {"method": "r²SCAN", "program": "our DFT code", "energy_above_hull_meV_per_atom": 42, "magnetic_order": "none"}, "notes_on_the_results": {"notes": ["Part of Sc 3d lies far down, among the s bands, which pull its lower mark down to −7.7 eV, and can pull its centre too, which comes out at −2.91 eV, so neither is given as a value.", "Part of Te 5p lies far down, among the s bands, which pull its lower mark down to −5.4 eV, so that isn't given as a value.", "Within 1.5 eV of the Fermi level the density of states, per eV and atom and averaged over about 0.1 eV, is highest (1.09) at the upper end of that range. Within 1.5 eV of the Fermi level it is lowest (0.091) at −0.80 eV."]}, "run_times": {"this_property": ["Our DFT code, r²SCAN single point with density of states (16 atoms, 6×6×6 k-mesh, 11×11×11 k-mesh for the density of states): 59 s on 16 vCPUs (Intel Xeon)."]}}